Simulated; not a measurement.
{"formula": "RbCeSe2", "space_group": "R-3m", "property": "altermagnetism and spin splitting", "method": {"name": "r²SCAN+rVV10", "program": "dft", "known_error": "Its classing of a given order agreed with a second analysis for all 137 antiferromagnets in our tests, so it is as sure as the calculated order and structure."}, "notes": ["These values belong to the calculated collinear order, which may well not be the real one, and another order would have others.", "The remaining notes are on the crystal's structure and ground state.", "r²SCAN leaves the 4f electron of trivalent Ce at the Fermi level, which can make an insulator a metal. A partly filled 4f shell has several states in r²SCAN, and a calculation can end in one that is up to 0.1 eV per atom above the lowest.", "r²SCAN+rVV10 can choose the wrong magnetic order, or give one to a crystal that really has none."], "caution": "The crystal's structure or ground state is in some doubt; see the notes after the results.", "values": {"is_altermagnet": false, "largest_spin_moment_within_a_sphere_μB": 1.01}, "structure": {"cell": {"a": 4.394, "c": 23.62}, "sites": [["Rb", "3a", 0, 0, 0], ["Ce", "3b", 0, 0, 0.5], ["Se", "6c", 0, 0, 0.2343]], "relaxed_in": "r²SCAN+rVV10", "starting_structure": "a measured one from the Crystallography Open Database"}, "ground_state": {"method": "r²SCAN+rVV10", "program": "dft", "energy_above_hull_meV_per_atom": 0, "magnetic_order": "antiferromagnetic", "kind_of_order_is_decided_in_this_method": false}, "notes_on_the_results": {"notes": ["In the calculated order, spins are opposed in 2/3 of the Ce–Ce pairs at 4.39 Å. The real crystal's pattern can be another.", "It isn't an altermagnet, since a translation takes one spin's atoms to the other's, which makes the two spins' bands the same at every k-point. None of the orders that were searched is one.", "The remaining notes are on the crystal's structure and ground state.", "The magnetic order is undecided, since the lowest states are too close to rank with confidence.", "Beside the open 4f shell of trivalent Ce, the gap in r²SCAN+rVV10 usually opens at the 4f levels, and one of this size was typically a third of HSE06's in our tests."]}}